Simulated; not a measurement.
{"formula": "K3TaF8", "space_group": "P6_3mc", "property": "orbital make-up of the electronic states", "method": {"name": "r²SCAN, with Löwdin's projections of the states", "program": "our DFT code", "known_error": "In our tests on 61 crystals, our DFT code and VASP agreed within 0.05 eV on a centre and 1 point on a share nine times in ten, but another choice of orbitals often changes a share by 10 to 60% of itself, and typically moves a centre by 0.1 eV, or by 0.3 for an early metal's d and 0.7 for a metal's p."}, "notes": ["Our DFT code projects the states on free atoms' orbitals, made orthogonal by Löwdin's method, and our own script averages over energy, so counts and shares are approximate.", "A shell's centre is the mean energy of the middle 80% of its filled states, over all its element's atoms, and its marks are the means around their 10% and 90% points. Its count includes its share of the bonds, so a formally empty shell has one too.", "What a shell has below the lowest energy that is counted, as in the 2s bands of N, O and F, is left out, so its count can be short.", "Energies are from the valence-band top, and states are counted down to −12 eV, or −17 for K 3p. A shell may have gaps between its marks, so its centre is a mean and needn't be a level. Weight in a distant band can pull a mark far out, and the centre too.", "The shares of the highest filled and the lowest empty state are means over any states that are degenerate with them. Those within 0.3 eV can differ, since a flatter band nearby can outweigh that state.", "The rest of the states lies in shells that aren't named, such as most elements' outer s, or in no orbital, as between the atoms. Most metals' empty p shells aren't projected on, so their neighbours' counts and shares take in part of that weight.", "These states are calculated without spin–orbit coupling, which would split Ta 5d.", "The remaining notes are on the crystal's structure and ground state.", "The gap of a halide in r²SCAN is typically 25 to 35% too narrow, by our tests."], "structure": {"cell": {"a": 8.227, "c": 6.242}, "sites": [["K", "6c", 0.1542, 0.8458, 0], ["Ta", "2b", "1/3", "2/3", 0.4953], ["F", "2a", 0, 0, 0.258], ["F", "2b", "1/3", "2/3", 0.8099], ["F", "6c", 0.2008, 0.7992, 0.5733], ["F", "6c", 0.438, 0.562, 0.2889]], "relaxed_in": "r²SCAN", "starting_structure": "a measured one from the Crystallography Open Database"}, "values": {"filled_shells": {"K 3p": {"electrons_per_atom": 6.0, "centre_eV": -10.7, "lower_mark_eV": -10.8, "upper_mark_eV": -10.6}, "Ta 5d": {"electrons_per_atom": 2.0, "centre_eV": -5.39, "lower_mark_eV": -5.6, "upper_mark_eV": -5.1}, "F 2p": {"electrons_per_atom": 5.6, "centre_eV": -3.37, "lower_mark_eV": -5.4, "upper_mark_eV": -1.1}}, "shares_within_0.3_eV_of_the_valence_band_top_percent": {"F 2p": 98, "the rest": 2}, "shares_within_0.3_eV_of_the_conduction_band_bottom_percent": {"Ta 5d": 74, "F 2p": 20, "the rest": 6}, "shares_of_the_highest_filled_state_percent": {"F 2p": 99, "the rest": 1}, "shares_of_the_lowest_empty_state_percent": {"Ta 5d": 74, "F 2p": 20, "the rest": 6}}, "ground_state": {"method": "r²SCAN", "program": "our DFT code", "energy_above_hull_meV_per_atom": 0, "magnetic_order": "none"}, "notes_on_the_results": {"notes": ["The highest energy at which K 3p holds most of the states is −10.52 eV, and the next band begins 4.85 eV above that."]}, "run_times": {"this_property": ["Our DFT code, r²SCAN single point with density of states (24 atoms, 4×4×4 k-mesh, 576-point k-mesh for the density of states): 31 s on 16 vCPUs (AMD EPYC)."]}}